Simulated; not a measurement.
{"formula": "Fe2Ga", "space_group": "Pnma", "property": "electric field gradients and quadrupole couplings", "method": {"name": "r²SCAN", "program": "dft", "known_error": "In our tests on 74 crystals, none a known magnet or with a U, 83 quadrupole couplings lay typically 10% from the measured ones, but small ones can be far off, and in four salts with nearly degenerate d orbitals Fe's Mössbauer splittings were mostly 1.6 to 3 times too large."}, "notes": ["The gradients are for atoms at rest. Vzz is the tensor's principal value of largest size. A coupling is the size of eQVzz/h, for the isotope's tabulated quadrupole moment Q (Stone, IAEA, INDC(NDS)-0833, 2021). A site's number counts its element's sites in the structure's order.", "The gradients are those of the magnetic state, whose order, uneven filling of the orbitals or slight distortion can give a site a gradient or an asymmetry that the structure's symmetry forbids. Where it makes a site's atoms differ, the largest is given. An NQR line leaves out the hyperfine field of that order, which would split it.", "The remaining notes are on the crystal's structure and ground state.", "r²SCAN puts the magnetic metals Cr, Fe and Co too low in energy beside many of their compounds, so one that has been made can seem unstable, most of all where that element is among its competing phases.", "r²SCAN can give a metal moments that are too large, or that the real one lacks, and can choose the wrong order."], "caution": "Some of these results are doubtful; see the notes after them.", "structure": {"cell": {"a": 5.209, "b": 3.724, "c": 7.692}, "sites": [["Fe", "4c", 0.0981, 0.25, 0.2525], ["Fe", "4c", 0.142, 0.25, 0.9147], ["Ga", "4c", 0.1534, 0.25, 0.5884]], "relaxed_in": "r²SCAN", "starting_structure": "a calculated one from the Alexandria database"}, "values": {"sites": {"Fe1": {"Vzz_1e21_V_per_m2": -3.76, "asymmetry": 0.5}, "Fe2": {"Vzz_1e21_V_per_m2": 3.78, "asymmetry": 0.51}, "Ga": {"Vzz_1e21_V_per_m2": -3.01, "asymmetry": 0.75, "Vzz_axis": "at 32° to its shortest bond (to Fe)", "isotope": "69Ga", "quadrupole_coupling_size_MHz": 12.5, "highest_NQR_line_MHz": 6.78}}}, "ground_state": {"method": "r²SCAN", "program": "dft", "energy_above_hull_meV_per_atom": 26, "magnetic_order": "ferromagnetic"}, "notes_on_the_results": {"notes": ["By Löwdin's projections, Ga's p orbital along the axis of Vzz holds 1.00 electrons, and the two across it 0.89 each on average. These counts move charge from anions to cations, so they compare only between sites with like neighbours, and to about 0.03 electron. In our tests an imbalance of under 0.2 electron followed the gradient poorly.", "At Fe1 and Fe2, a coarser mesh of k-points may change the gradient by up to a quarter, or by 0.04 × 10²¹ V/m² where it is small."]}, "run_times": {"this_property": ["r²SCAN single point with electric field gradients, 2 runs (12 atoms, spin-polarised): 46 s (600 k-points) and 80 s (1,248 k-points) on 16 vCPUs (AMD EPYC).", "r²SCAN single point (12 atoms, 600 k-points, spin-polarised): 50 s on 16 vCPUs (AMD EPYC).", "Together these used 47 vCPU-minutes."]}}